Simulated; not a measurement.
{"formula": "Fe2Mo3O8", "space_group": "P6_3mc", "property": "formation and cohesive energy", "units": {"formation energy": "eV per atom", "cohesive energy": "eV per atom"}, "notes": ["The measured volume is a single paper's, mostly at room temperature, and other papers' can differ from it by 1 or 2%.", "These energies are for 0 K, without zero-point motion, and without spin–orbit coupling unless their method names it.", "The starting structure is a measured one from the Crystallography Open Database, with 26 atoms in the primitive cell.", "The ground states with a U are in r²SCAN+U (U = 2.5 eV on Fe and 2.7 eV on Mo) and PBE+U (U = 3.5 eV on Fe and 4.38 eV on Mo).", "Each ground state has the lowest of a few collinear magnetic orders, which needn't be the real crystal's.", "A method without structure_from relaxed the crystal itself. Its time sums all of its runs on this crystal, with any search of magnetic orders. A method with structure_from starts from that ground state, whose runs its time leaves out, and so does one with relaxed_again_from, which then relaxes the crystal by its own method. Runs on elements and free atoms, which many crystals share, are mostly left out too. Machines differ, so like runs' times can differ severalfold. K-points are counted before symmetry."], "notes_on_several_methods": [{"methods": ["LDA", "BLYP", "PBE", "PBEsol", "revPBE", "RPBE", "BEEF-vdW", "optB88-vdW", "PBE+D3", "rev-vdW-DF2", "revPBE+D3", "rVV10", "vdW-DF-cx", "vdW-DF2", "vdW-DF3-opt2", "revTPSS", "r²SCAN", "r²SCAN+D4", "r²SCAN+rVV10"], "note": "The ground state's runs didn't search the filling of the open d or f shell, so a state of lower energy, perhaps with a gap, may have been missed."}], "caution": "Some of these results are doubtful; see the notes after them.", "calculated": {"the local density approximation": [{"method": "LDA", "program": "our DFT code", "notes": ["Its PAW files were made for PBE, and in tests two programs' LDA formation energies typically differed by 0.01 eV per atom, and by 0.02 in oxides."], "values": {"formation energy": -1.908}, "volume_above_measured_percent": -6.9, "magnetic_order": "antiferromagnetic", "vCPU_hours": 9.4, "longest_run": "Our DFT code, LDA relaxation (26 atoms, 144 k-points, spin-polarised, 10 steps): 2.2 min on 16 vCPUs (Intel Xeon)"}], "GGAs": [{"method": "BLYP", "program": "our DFT code", "values": {"formation energy": -1.767}, "volume_above_measured_percent": 3.6, "magnetic_order": "antiferromagnetic", "vCPU_hours": 4.8, "longest_run": "Our DFT code, BLYP single point (26 atoms, 48 k-points, spin-polarised): 3.8 min on 4 vCPUs (AMD EPYC)"}, {"method": "PBE", "program": "VASP 6.6.1", "values": {"formation energy": -1.635}, "volume_above_measured_percent": 0.1, "magnetic_order": "antiferromagnetic"}, {"method": "PBE", "program": "our DFT code", "values": {"formation energy": -1.632}, "volume_above_measured_percent": 0.0, "magnetic_order": "antiferromagnetic", "vCPU_hours": 4.3, "longest_run": "Our DFT code, PBE single point (104 atoms, 36 k-points, spin-polarised, light settings): 3.4 min on 16 vCPUs (AMD EPYC)"}, {"method": "PBEsol", "program": "our DFT code", "values": {"formation energy": -1.693}, "volume_above_measured_percent": -3.8, "magnetic_order": "antiferromagnetic", "vCPU_hours": 8.4, "longest_run": "Our DFT code, PBEsol single point (26 atoms, 48 k-points, spin-polarised): 4.1 min on 4 vCPUs (Intel Xeon)", "notes_on_the_results": {"notes": ["Its formation energy is from hcp Fe (space group P6_3/mmc, antiferromagnetic in PBEsol, unlike the real metal; PBEsol puts this form 37 meV per atom lower than bcc Fe), bcc Mo (space group Im-3m) and O₂ molecules."]}}, {"method": "PBEsol", "program": "VASP 6.6.1", "values": {"formation energy": -1.7}, "volume_above_measured_percent": -3.7, "magnetic_order": "antiferromagnetic", "notes_on_the_results": {"notes": ["Its formation energy is from hcp Fe (space group P6_3/mmc, antiferromagnetic in PBEsol, unlike the real metal; PBEsol puts this form 36 meV per atom lower than bcc Fe), bcc Mo (space group Im-3m) and O₂ molecules."]}}, {"method": "revPBE", "program": "our DFT code", "values": {"formation energy": -1.497}, "volume_above_measured_percent": 2.1, "magnetic_order": "antiferromagnetic, undecided", "vCPU_hours": 9.8, "longest_run": "Our DFT code, revPBE single point (104 atoms, 36 k-points, spin-polarised, light settings): 17 min on 16 vCPUs (AMD EPYC)"}, {"method": "RPBE", "program": "our DFT code", "values": {"formation energy": -1.492}, "volume_above_measured_percent": 3.0, "magnetic_order": "antiferromagnetic, undecided", "vCPU_hours": 8.2, "longest_run": "Our DFT code, RPBE single point (26 atoms, 48 k-points, spin-polarised): 4.3 min on 4 vCPUs (Intel Xeon)"}], "GGAs with dispersion forces": [{"method": "BEEF-vdW", "program": "VASP 6.6.1", "values": {"formation energy": -1.642}, "volume_above_measured_percent": 1.6, "magnetic_order": "antiferromagnetic, undecided"}, {"method": "optB88-vdW", "program": "VASP 6.6.1", "values": {"formation energy": -1.881}, "volume_above_measured_percent": -0.9, "magnetic_order": "antiferromagnetic"}, {"method": "rev-vdW-DF2", "program": "VASP 6.6.1", "values": {"formation energy": -1.786}, "volume_above_measured_percent": -1.8, "magnetic_order": "antiferromagnetic"}, {"method": "revPBE+D3", "program": "our DFT code", "caution": "Some of these results are doubtful; see the notes after them.", "values": {"formation energy": -1.568}, "volume_above_measured_percent": -1.2, "magnetic_order": "ferromagnetic, undecided", "vCPU_hours": 4.1, "longest_run": "Our DFT code, revPBE+D3 single point (104 atoms, 36 k-points, spin-polarised, light settings): 3.3 min on 16 vCPUs (AMD EPYC)"}, {"method": "rVV10", "program": "VASP 6.6.1", "values": {"formation energy": -1.807}, "volume_above_measured_percent": 1.2, "magnetic_order": "antiferromagnetic"}, {"method": "vdW-DF-cx", "program": "VASP 6.6.1", "values": {"formation energy": -1.74}, "volume_above_measured_percent": -3.0, "magnetic_order": "antiferromagnetic"}, {"method": "vdW-DF2", "program": "VASP 6.6.1", "values": {"formation energy": -1.943}, "volume_above_measured_percent": 6.0, "magnetic_order": "ferrimagnetic, undecided"}, {"method": "vdW-DF3-opt2", "program": "VASP 6.6.1", "values": {"formation energy": -1.819}, "volume_above_measured_percent": -2.3, "magnetic_order": "antiferromagnetic"}], "meta-GGAs": [{"method": "LAK", "program": "VASP 6.6.1", "values": {"formation energy": -1.981}, "volume_above_measured_percent": 0.7, "magnetic_order": "antiferromagnetic, undecided"}, {"method": "MS2", "program": "VASP 6.6.1", "values": {"formation energy": -1.73}, "volume_above_measured_percent": -1.3, "magnetic_order": "ferrimagnetic"}, {"method": "revTPSS", "program": "VASP 6.6.1", "notes": ["In our tests this functional took one or more elements, which it isn't run on, to energies that seem too low by over 0.1 eV per atom. A compound could do the same."], "values": {"formation energy": -1.616}, "volume_above_measured_percent": -1.4, "magnetic_order": "ferrimagnetic, undecided"}, {"method": "r²SCAN", "program": "our DFT code", "values": {"formation energy": -1.891, "cohesive energy": 5.66}, "volume_above_measured_percent": -1.7, "magnetic_order": "antiferromagnetic", "vCPU_hours": 30, "longest_run": "Our DFT code, r²SCAN single point (26 atoms, 405 k-points, spin-polarised): 7.8 min on 16 vCPUs (Intel Xeon)"}, {"method": "r²SCAN", "program": "VASP 6.6.1", "values": {"formation energy": -1.903, "cohesive energy": 5.64}, "volume_above_measured_percent": -1.7, "magnetic_order": "ferrimagnetic, undecided"}, {"method": "r²SCAN", "program": "ABINIT 10.8.3", "notes": ["With this program's PAW files, the formation energies of some oxides, nitrides and fluorides lay 0.04 to 0.07 eV per atom from another program's in tests."], "values": {"formation energy": -1.876}, "volume_above_measured_percent": -1.4, "magnetic_order": "ferrimagnetic, undecided"}, {"method": "r²SCAN+D3", "program": "our DFT code", "caution": "Some of these results are doubtful; see the notes after them.", "values": {"formation energy": -1.903}, "volume_above_measured_percent": -2.7, "magnetic_order": "antiferromagnetic", "vCPU_hours": 41, "longest_run": "Our DFT code, r²SCAN+D3 relaxation (26 atoms, 196 k-points, spin-polarised, 7 steps): 13 min on 16 vCPUs (AMD EPYC)"}, {"method": "r²SCAN+D4", "program": "our DFT code", "values": {"formation energy": -1.937}, "volume_above_measured_percent": -2.4, "magnetic_order": "antiferromagnetic", "vCPU_hours": 34, "longest_run": "Our DFT code, r²SCAN+D4 relaxation (26 atoms, 144 k-points, spin-polarised, 13 steps): 8.7 min on 16 vCPUs (AMD EPYC)"}, {"method": "r²SCAN+rVV10", "program": "our DFT code", "values": {"formation energy": -1.93, "cohesive energy": 5.83}, "volume_above_measured_percent": -2.7, "magnetic_order": "antiferromagnetic", "vCPU_hours": 34, "longest_run": "Our DFT code, r²SCAN+rVV10 relaxation (52 atoms, 72 k-points, spin-polarised, 8 steps): 8.5 min on 16 vCPUs (AMD EPYC)"}], "functionals with a Hubbard U": [{"method": "PBE+U", "program": "our DFT code", "is_fitted_to_such_measurements": true, "notes": ["The reference energies of O₂, F₂, Cl₂ and each metal with a U, and most values of U, were fitted to measured formation enthalpies, which may have included this crystal's."], "values": {"formation energy": -1.824}, "volume_above_measured_percent": 11.8, "magnetic_order": "antiferromagnetic", "vCPU_hours": 60, "longest_run": "Our DFT code, PBE+U search for the lowest filling of the orbitals (26 atoms, 18 k-points, spin-polarised, light settings): 17 min on 4 vCPUs (AMD EPYC)", "notes_on_the_results": {"notes": ["Its relaxed structure has space group Cmc2_1, to within 0.1 Å."]}}, {"method": "r²SCAN+U", "program": "our DFT code", "is_fitted_to_such_measurements": true, "notes": ["The reference energies of O₂, F₂, Cl₂ and each metal with a U, and most values of U, were fitted to measured formation enthalpies, which may have included this crystal's."], "values": {"formation energy": -1.782}, "volume_above_measured_percent": 0.7, "magnetic_order": "antiferromagnetic", "vCPU_hours": 36, "longest_run": "Our DFT code, r²SCAN+U search for the lowest filling of the orbitals (26 atoms, 18 k-points, spin-polarised, light settings): 26 min on 4 vCPUs (AMD EPYC)"}], "hybrid functionals": [{"method": "B3LYP", "program": "our DFT code", "values": {"formation energy": -1.988}, "volume_above_measured_percent": 2.4, "magnetic_order": "antiferromagnetic", "vCPU_hours": 342, "longest_run": "Our DFT code, B3LYP relaxation (26 atoms, 48 k-points, spin-polarised, 9 steps): 6.2 h on 32 vCPUs (Intel Xeon)"}, {"method": "HSE06", "program": "our DFT code", "values": {"formation energy": -1.86}, "volume_above_measured_percent": -0.6, "magnetic_order": "antiferromagnetic", "vCPU_hours": 109, "longest_run": "Our DFT code, PBEsol+U search for the lowest filling of the orbitals (52 atoms, 4 k-points, spin-polarised, light settings): 19 min on 16 vCPUs (Intel Xeon)"}, {"method": "HSE06+D3", "program": "our DFT code", "caution": "Some of these results are doubtful; see the notes after them.", "values": {"formation energy": -1.858}, "volume_above_measured_percent": -2.0, "magnetic_order": "antiferromagnetic, undecided", "vCPU_hours": 395, "longest_run": "Our DFT code, HSE06+D3 relaxation (26 atoms, 48 k-points, spin-polarised, 8 steps): 6.6 h on 32 vCPUs (Intel Xeon)"}, {"method": "HSEsol", "program": "our DFT code", "values": {"formation energy": -1.917}, "volume_above_measured_percent": -3.1, "magnetic_order": "antiferromagnetic", "vCPU_hours": 780, "longest_run": "Our DFT code, HSEsol relaxation (26 atoms, 48 k-points, spin-polarised, 11 steps): 7.3 h on 32 vCPUs (AMD EPYC)"}, {"method": "PBE0", "program": "our DFT code", "values": {"formation energy": -1.872}, "volume_above_measured_percent": -0.5, "magnetic_order": "antiferromagnetic", "vCPU_hours": 132, "longest_run": "Our DFT code, PBE0 single point (26 atoms, 75 k-points, spin-polarised): 27 min on 32 vCPUs (AMD EPYC)"}, {"method": "r²SCAN0", "program": "our DFT code", "values": {"formation energy": -2.032}, "volume_above_measured_percent": -1.6, "magnetic_order": "antiferromagnetic", "vCPU_hours": 503, "longest_run": "Our DFT code, r²SCAN0 relaxation, unfinished (26 atoms, 48 k-points, spin-polarised): 10 h on 32 vCPUs (Intel Xeon)"}, {"method": "r²SCANh", "program": "our DFT code", "values": {"formation energy": -1.943}, "volume_above_measured_percent": -1.3, "magnetic_order": "antiferromagnetic", "vCPU_hours": 149, "longest_run": "Our DFT code, r²SCANh single point (52 atoms, 12 k-points, spin-polarised): 48 min on 32 vCPUs (AMD EPYC)"}]}, "without_a_value": [{"methods": ["AM05 in VASP"], "why": "It ran, and gave no value of this that we count. Its report says: Elemental O couldn't be calculated in AM05, so there is no formation energy."}, {"methods": ["optB86b-vdW in VASP"], "why": "It ran, and gave no value of this that we count. Its report says: Elemental Fe couldn't be calculated in optB86b-vdW, so there is no formation energy."}, {"methods": ["SCAN in VASP"], "why": "Our set-up doesn't run it."}, {"methods": ["r²SCAN-L in VASP"], "why": "Our set-up doesn't run it."}, {"methods": ["OFR2 in VASP"], "why": "Our set-up doesn't run it."}], "notes_on_the_results": {"notes_on_several_methods": [{"methods": ["PBE+D3", "revPBE+D3", "r²SCAN+D3", "HSE06+D3"], "note": "D3's coefficients change steeply with this crystal's size, which may have given it a false cell, energy, modulus or magnetic order."}]}}